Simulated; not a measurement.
{"material": "amorphous SiO₂/largely crystalline HfO₂ with an oxide layer of 75% Be and 25% Sc", "family": "dipole layers between amorphous silica and largely crystalline hafnia", "design": {"dopant": "Sc", "codopant": "Be", "share": 75}, "added_cations_1e14_per_cm2": {"Be": 5.44, "Sc": 1.81}, "method": "Learned potentials made this structure. NEP89 quenched the two films, and PET-MAD relaxed them, and then, with every mass set to 25 u, melted the middle of the stack at 5000 K, held it at 3200 K for 4.5 ps, cooled it to 1400 K in 9 ps and then to 100 K, and relaxed it. r²SCAN at 500 eV (PAW, Γ point, dipole correction) then relaxed it for up to 12 steps, towards 0.12 eV/Å. Atoms tagged 0 stayed where the potentials put them, and those tagged 2 moved as one body. The undoped stacks' and crystalline oxides' values were calculated beforehand in the DFT code, with the same PAW files. A threshold shift is the vacuum step of a blank, which is the same stack with a layer of HfO₂, less this stack's.", "check_against_measurements": "This method missed its check: for six elements, differences between mean shifts were 0.32 V off, where 0.25 was allowed and predicting no change gives 0.44. That supports a large change's direction, and not its size. The other quantities are unchecked. No measured shift was compared for Be. Measured with Sc alone, in other stacks: −0.05 V for a whole film of its oxide, with fixed charge taken out (Adachi et al., ECS Transactions 11(4), 157, 2007).", "limits": "There is no silicon channel, gate metal or fixed charge, and the layer was put at the interface by hand. The potentials have no explicit long-range electrostatics. PET-MAD's energies favour large dipoles more than r²SCAN's do, so it probably exaggerates differences between layers. The slab's free faces can set its gap. The melt's height is fixed by an assumed volume for each oxide, which the added thickness mostly repeats.", "note": "This is one small glass. Its step scatters from glass to glass by 0.6 to 1.2 V, depending on the layer, so only the mean of many is a prediction. A state's shares are as the DFT code divides it among the atoms, and another division would give other shares.", "zero_of_the_shifts": "The blank only adds HfO₂ to HfO₂, which should shift nothing, yet its vacuum step lies 0.26 ± 0.05 V from that of the stack with no layer, for an unknown cause. So the zero of these shifts is unsure by about that much, and those from the blank were mostly more negative than the measured ones.", "threshold_shift_of_all_cells_V": {"mean": 0.051, "standard_error": 0.065, "cells": 128, "mean_from_the_stack_with_no_layer": 0.316}, "r2SCAN": {"vacuum_step_hafnia_less_silica_eV": -1.873, "slab_gap_eV": 4.159, "highest_filled_state_shares": {"O": 0.95, "Si": 0.0, "Hf": 0.05, "Sc": 0.0, "Be": 0.0}, "lowest_empty_state_shares": {"O": 0.42, "Si": 0.0, "Hf": 0.54, "Sc": 0.03, "Be": 0.0}, "threshold_shift_V": 0.875, "largest_force_left_eV_per_angstrom": 0.086, "dopants": {"Be": {"effective_coordination_number": 3.16, "oxygen_bond_angstrom": 1.563, "share_of_its_oxygens_on_Si": 0.67, "share_of_its_oxygens_on_Hf": 0.39}, "Sc": {"effective_coordination_number": 5.26, "oxygen_bond_angstrom": 2.11, "share_of_its_oxygens_on_Si": 0.33, "share_of_its_oxygens_on_Hf": 0.75}}, "Si_O_Si_bridges": 40, "oxygens_on_one_Si": 16, "O_O_bonds": 0}, "structure_from_the_learned_potentials": {"cell_angstrom": [10.5, 10.5, 28.0], "elements": "O O Si Si Si Si O Si O O O Si O O O O O O O O Si Si Si Si O O O O O O O Si O O O O O O Si O Si O O O Si Si Si Si O O Si Si Si O O O Si O O O O O O Si Si Si O O O O O O Hf O O O Hf O Hf O O Hf Hf O Hf O O O O Hf O Hf Hf O O O O O O O O O O O O O O O O Hf O O Hf Hf O Hf O O O O Hf Hf Hf O Hf Hf Hf Hf O O O O O O Hf O O O O Hf Hf O O Hf Sc O O Be O O Be O Be O O O Be Be Be Sc O", "tags": "01000011111001110101001001000010001001101101101111101111101100010011000011211122222122212221112211222121211111121222211212121221121122211211212111111111111111111", "positions_angstrom": [[1.488, 1.186, 6.981], [4.003, 1.476, 10.094], [5.208, 3.607, 6.325], [2.001, 6.512, 8.546], [0.108, 1.765, 7.676], [2.524, 10.424, 6.755], [0.937, 3.286, 11.091], [8.437, 1.517, 11.884], [3.324, 3.01, 12.241], [4.216, 0.767, 12.778], [10.003, 1.127, 11.868], [10.142, 4.735, 7.976], [2.964, 9.984, 8.274], [6.722, 8.428, 10.51], [4.403, 9.508, 10.298], [3.238, 5.486, 14.786], [0.076, 7.246, 5.182], [0.623, 5.518, 13.682], [6.92, 10.474, 6.194], [7.845, 0.304, 10.855], [5.449, 0.636, 6.528], [6.545, 5.991, 6.467], [4.214, 5.66, 11.466], [3.738, 6.014, 6.19], [5.057, 3.62, 7.942], [6.7, 4.061, 10.023], [7.717, 6.801, 5.711], [5.443, 2.107, 5.848], [2.614, 6.814, 5.358], [1.752, 9.341, 5.824], [2.323, 7.288, 9.874], [5.653, 4.68, 9.005], [9.348, 0.839, 7.166], [1.266, 7.563, 7.55], [5.505, 9.12, 12.768], [9.539, 5.99, 7.155], [3.376, 6.123, 7.775], [4.366, 7.298, 11.426], [8.962, 7.999, 14.258], [9.103, 8.836, 6.297], [5.335, 8.626, 11.264], [0.228, 1.548, 9.287], [10.342, 3.314, 7.195], [7.748, 1.676, 13.354], [8.204, 4.39, 10.486], [9.23, 7.217, 6.111], [3.406, 1.465, 11.631], [3.758, 6.8, 15.581], [4.436, 5.148, 9.971], [9.141, 4.424, 9.192], [0.633, 1.731, 10.87], [4.172, 0.146, 9.153], [1.284, 6.316, 12.47], [8.253, 5.868, 11.223], [9.088, 6.54, 15.029], [0.249, 6.285, 11.206], [9.364, 7.084, 11.334], [7.96, 9.428, 8.391], [1.927, 0.861, 11.344], [9.214, 8.342, 10.314], [6.523, 4.466, 5.899], [3.907, 4.44, 5.762], [3.986, 0.092, 6.008], [7.974, 9.365, 10.018], [1.427, 7.761, 5.933], [8.323, 10.082, 6.964], [9.113, 4.013, 15.184], [2.591, 5.342, 11.859], [5.176, 6.732, 6.0], [1.083, 5.178, 8.586], [6.45, 5.825, 8.118], [5.37, 0.556, 8.147], [7.619, 1.635, 18.655], [4.148, 5.917, 16.991], [7.592, 4.168, 20.996], [2.865, 2.922, 15.272], [5.913, 9.818, 16.958], [9.55, 5.312, 19.136], [7.593, 7.949, 22.375], [0.597, 6.702, 20.793], [4.093, 4.174, 21.005], [5.843, 5.284, 21.279], [4.091, 7.952, 22.381], [9.97, 7.908, 17.928], [5.843, 0.04, 21.288], [0.593, 4.173, 21.005], [9.342, 1.403, 22.768], [7.57, 5.53, 17.27], [2.342, 1.408, 22.775], [4.092, 2.704, 22.399], [5.843, 1.405, 22.765], [0.605, 6.52, 18.673], [9.192, 9.452, 17.109], [2.074, 2.67, 18.221], [2.343, 9.1, 22.812], [2.342, 3.852, 22.818], [5.957, 2.898, 19.04], [7.417, 2.991, 16.974], [9.339, 3.848, 22.817], [0.595, 9.427, 20.995], [4.085, 1.455, 20.812], [5.555, 9.958, 14.996], [2.341, 6.658, 22.758], [4.32, 3.194, 17.201], [7.591, 1.45, 20.81], [5.325, 2.302, 14.893], [6.17, 4.637, 15.13], [5.541, 5.622, 19.156], [9.491, 7.859, 12.759], [5.904, 4.398, 17.652], [7.308, 8.394, 16.883], [4.08, 6.703, 20.795], [7.318, 2.941, 14.924], [0.594, 7.95, 22.38], [5.845, 9.096, 22.807], [2.343, 0.046, 21.293], [7.593, 9.423, 20.989], [3.955, 0.662, 16.902], [7.652, 0.442, 17.016], [4.091, 9.427, 20.995], [2.547, 9.462, 17.358], [0.592, 2.703, 22.4], [4.103, 1.759, 18.7], [9.344, 6.653, 22.747], [0.625, 1.353, 18.688], [9.342, 5.284, 21.279], [2.342, 5.29, 21.284], [3.944, 6.914, 18.794], [5.815, 0.381, 18.922], [5.846, 3.85, 22.818], [2.728, 8.0, 15.925], [4.506, 8.657, 17.881], [5.841, 6.656, 22.746], [0.594, 1.455, 20.812], [7.592, 2.701, 22.396], [2.436, 5.496, 19.096], [9.269, 0.22, 19.094], [9.341, 9.093, 22.805], [2.143, 8.022, 18.666], [9.229, 4.386, 17.323], [9.344, 0.04, 21.288], [2.489, 0.285, 19.138], [7.591, 6.696, 20.791], [4.262, 3.869, 14.046], [2.458, 4.16, 16.835], [0.616, 5.151, 17.017], [0.701, 10.442, 17.204], [2.715, 7.849, 11.172], [8.475, 3.077, 11.376], [5.112, 5.011, 12.591], [5.09, 10.411, 13.576], [2.023, 7.733, 12.523], [5.902, 8.559, 14.218], [9.545, 2.644, 18.316], [9.559, 9.172, 15.17], [7.354, 8.023, 14.17], [9.908, 5.282, 14.564], [4.063, 2.043, 15.92], [2.151, 3.838, 11.676], [7.056, 6.617, 15.665], [5.17, 7.356, 15.037]]}, "structure_after_r2SCAN": {"cell_angstrom": [10.5, 10.5, 28.0], "elements": "O O Si Si Si Si O Si O O O Si O O O O O O O O Si Si Si Si O O O O O O O Si O O O O O O Si O Si O O O Si Si Si Si O O Si Si Si O O O Si O O O O O O Si Si Si O O O O O O Hf O O O Hf O Hf O O Hf Hf O Hf O O O O Hf O Hf Hf O O O O O O O O O O O O O O O O Hf O O Hf Hf O Hf O O O O Hf Hf Hf O Hf Hf Hf Hf O O O O O O Hf O O O O Hf Hf O O Hf Sc O O Be O O Be O Be O O O Be Be Be Sc O", "tags": "01000011111001110101001001000010001001101101101111101111101100010011000011211122222122212221112211222121211111121222211212121221121122211211212111111111111111111", "positions_angstrom": [[1.488, 1.186, 6.981], [4.031, 1.429, 10.144], [5.208, 3.607, 6.325], [2.001, 6.512, 8.546], [0.108, 1.765, 7.676], [2.524, 10.424, 6.755], [0.933, 3.121, 11.176], [8.454, 1.272, 11.781], [3.314, 2.813, 12.285], [4.202, 0.542, 12.794], [10.019, 0.906, 11.794], [10.142, 4.735, 7.976], [2.964, 9.984, 8.274], [6.664, 8.2, 10.361], [4.429, 9.461, 10.266], [3.312, 5.09, 14.778], [0.076, 7.246, 5.182], [0.666, 5.216, 13.578], [6.92, 10.474, 6.194], [7.83, 0.036, 10.85], [5.449, 0.636, 6.528], [6.545, 5.991, 6.467], [4.215, 5.55, 11.483], [3.738, 6.014, 6.19], [5.057, 3.62, 7.942], [6.685, 3.995, 9.998], [7.717, 6.801, 5.711], [5.443, 2.107, 5.848], [2.614, 6.814, 5.358], [1.752, 9.341, 5.824], [2.306, 7.287, 9.879], [5.653, 4.68, 9.005], [9.348, 0.839, 7.166], [1.266, 7.563, 7.55], [5.64, 8.97, 12.669], [9.539, 5.99, 7.155], [3.376, 6.123, 7.775], [4.326, 7.204, 11.46], [9.038, 7.718, 14.183], [9.103, 8.836, 6.297], [5.328, 8.495, 11.176], [0.244, 1.503, 9.273], [10.342, 3.314, 7.195], [7.785, 1.416, 13.254], [8.201, 4.214, 10.462], [9.23, 7.217, 6.111], [3.405, 1.282, 11.659], [3.904, 6.427, 15.479], [4.445, 5.134, 9.966], [9.137, 4.389, 9.182], [0.649, 1.585, 10.855], [4.172, 0.146, 9.153], [1.276, 6.108, 12.41], [8.282, 5.624, 11.318], [9.144, 6.23, 14.898], [0.272, 6.095, 11.124], [9.373, 6.858, 11.287], [7.96, 9.428, 8.391], [1.942, 0.688, 11.308], [9.149, 8.068, 10.228], [6.523, 4.466, 5.899], [3.907, 4.44, 5.762], [3.986, 0.092, 6.008], [7.947, 9.141, 9.968], [1.427, 7.761, 5.933], [8.323, 10.082, 6.964], [9.225, 3.684, 15.078], [2.605, 5.181, 11.807], [5.176, 6.732, 6.0], [1.083, 5.178, 8.586], [6.45, 5.825, 8.118], [5.37, 0.556, 8.147], [7.771, 1.234, 18.546], [4.451, 5.598, 16.869], [7.757, 3.715, 20.872], [2.996, 2.538, 15.21], [6.044, 9.441, 16.876], [9.705, 4.884, 19.022], [7.758, 7.496, 22.251], [0.763, 6.249, 20.669], [4.258, 3.72, 20.881], [6.008, 4.831, 21.155], [4.256, 7.498, 22.256], [10.128, 7.47, 17.804], [6.008, -0.413, 21.163], [0.758, 3.719, 20.881], [9.507, 0.95, 22.643], [7.706, 5.146, 17.132], [2.507, 0.954, 22.651], [4.257, 2.25, 22.275], [6.008, 0.952, 22.641], [0.77, 6.093, 18.546], [9.315, 9.037, 17.06], [2.217, 2.247, 18.147], [2.508, 8.647, 22.688], [2.508, 3.399, 22.694], [6.113, 2.48, 18.934], [7.578, 2.616, 16.891], [9.504, 3.395, 22.693], [0.76, 8.973, 20.871], [4.25, 1.001, 20.688], [5.618, 9.625, 14.935], [2.506, 6.204, 22.634], [4.443, 2.833, 17.139], [7.756, 0.997, 20.686], [5.453, 1.944, 14.849], [6.294, 4.284, 15.0], [5.707, 5.203, 19.065], [9.556, 7.667, 12.681], [6.048, 4.012, 17.554], [7.427, 8.002, 16.817], [4.246, 6.249, 20.67], [7.438, 2.611, 14.848], [0.76, 7.497, 22.256], [6.01, 8.643, 22.683], [2.508, -0.407, 21.168], [7.758, 8.97, 20.864], [4.089, 0.293, 16.816], [7.784, 0.057, 16.914], [4.256, 8.974, 20.871], [2.684, 9.057, 17.262], [0.758, 2.25, 22.275], [4.25, 1.358, 18.603], [9.509, 6.2, 22.623], [0.772, 0.924, 18.576], [9.508, 4.83, 21.155], [2.507, 4.837, 21.16], [4.113, 6.516, 18.68], [5.967, -0.038, 18.824], [6.011, 3.396, 22.694], [2.856, 7.597, 15.848], [4.643, 8.277, 17.792], [6.006, 6.202, 22.621], [0.759, 1.002, 20.688], [7.758, 2.248, 22.271], [2.62, 5.06, 18.924], [9.422, -0.221, 18.978], [9.506, 8.64, 22.681], [2.299, 7.591, 18.557], [9.357, 3.985, 17.221], [9.509, -0.413, 21.164], [2.637, -0.147, 19.034], [7.756, 6.243, 20.667], [4.378, 3.531, 13.996], [2.569, 3.747, 16.773], [0.742, 4.747, 16.9], [0.846, 10.021, 17.107], [2.672, 7.727, 11.222], [8.446, 2.81, 11.221], [5.097, 4.829, 12.577], [5.157, 10.191, 13.544], [1.98, 7.532, 12.557], [5.983, 8.279, 14.096], [9.702, 2.214, 18.191], [9.671, 8.846, 15.122], [7.434, 7.759, 14.106], [9.971, 4.969, 14.469], [4.195, 1.681, 15.849], [2.161, 3.674, 11.728], [7.138, 6.27, 15.545], [5.255, 7.012, 14.83]]}, "run_times": ["melt and quench of 2 cells with the learned potential PET-MAD, 64 runs (161 atoms): 1,920 to 4,810 s each on 4 vCPUs (AMD EPYC, Intel Xeon).", "r²SCAN relaxation, 128 runs (161 atoms): 111 to 1,269 s each on 16 vCPUs (AMD EPYC, Intel Xeon).", "HSE06 single point, 4 runs (161 atoms): 605 to 812 s each on 16 vCPUs (AMD EPYC, Intel Xeon)."]}